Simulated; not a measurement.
{"formula": "ZrSe", "space_group": "P6_3/mmc", "property": "relaxed structure and formation energy", "method": {"name": "r²SCAN", "program": "dft", "known_error": "On compounds other than oxides and halides in our tests, it missed measured formation enthalpies by 0.06 eV per atom and volumes by 1.6% on average. Its competing phases and elements may have used any of our builds. Put on one zero, their energies agreed within 0.13 meV per atom in nine of ten, but about one magnetic run in fifty ended in another state."}, "notes": ["A learned potential took the relaxation's first steps, and DFT finished it. No distortion of lower symmetry was looked for, except any that an order of spins or orbitals brings, so the crystal may be unstable against one.", "The hull is built from a list of measured and predicted phases of these elements, in the same method. Most of those were relaxed by a learned potential and then loosely by DFT, which in a few left the potential's cell as it was.", "In our tests the cohesive energies of 22 transition metals missed by 0.4 eV per atom on average, and a compound carries its elements' errors in proportion.", "The states at the Fermi level are averaged over about 0.1 eV.", "The formation energy is relative to ω-Zr (lower in r²SCAN than its usual form) and trigonal Se."], "structure": {"cell": {"a": 3.523, "c": 7.431}, "sites": [["Zr", "2a", 0, 0, 0], ["Se", "2c", "1/3", "2/3", 0.25]], "relaxed_in": "r²SCAN", "before_relaxation": {"source": "a calculated one from the Alexandria database", "space_group": "P6_3/mmc", "cell": {"a": 3.54, "c": 7.435}, "sites": [["Zr", "2a", 0, 0, 0], ["Se", "2c", "1/3", "2/3", 0.25]]}}, "values": {"formation_energy_eV_per_atom": -1.45, "energy_above_hull_meV_per_atom": 104, "cohesive_energy_eV_per_atom": 5.56, "band_gap_eV": 0.0, "states_at_fermi_level_per_eV_per_atom": 0.36, "unenhanced_sommerfeld_coefficient_mJ_per_K2_per_mol_of_atoms": 0.85, "density_g_per_cm3": 7.07, "volume_Å3_per_atom": 19.97, "magnetic_order": "none", "dimensions_of_bonding": 3, "is_polar": false, "nearest_neighbours_Å": {"Zr–Se": 2.75}, "neighbours": {"Zr": "6 Se at 2.75 Å and 8 Zr (6 at 3.52 and 2 at 3.72 Å) [ZrSe₆ octahedron, angles 80 to 100°]", "Se": "6 Zr at 2.75 Å"}, "lowest_mixture_of_other_formulas": [{"formula": "Zr5Se6", "space_group": "P-3m1", "share_of_atoms": 0.786, "formation_energy_eV_per_atom": -1.51, "structure_is_by_analogy": true}, {"formula": "Zr2Se", "space_group": "Pnnm", "share_of_atoms": 0.214, "formation_energy_eV_per_atom": -1.058, "structure_is_from": "the Materials Project"}], "energy_above_that_mixture_meV_per_atom": -37}, "notes_on_the_results": {"notes": ["Through its 6 Se, Zr shares faces with 2 Zr, edges with 6 Zr, and corners with 12 Zr (Zr–Se–Zr 137°).", "The crystal lies 104 meV per atom above another structure of this formula, one from the Materials Project in space group P-6m2. That structure has a formation energy of −1.554 eV per atom and 20.1 Å³ per atom, and is listed with 2 atoms in its primitive cell. On its own mesh of k-points, that structure's gap is zero in r²SCAN.", "The relaxed crystal is itself among the listed phases, one built by analogy.", "No lower state came from starting with parallel spins."]}, "run_times": {"relaxation_and_ground_state": ["The learned potential PET-MAD, first guess at the structure, which DFT may not use (4 atoms): 10 s on 4 vCPUs (AMD EPYC).", "r²SCAN single point, 4 runs (4 atoms): from 5 s (500 k-points, light settings) to 8 s (500 k-points, spin-polarised, light settings) on 4 vCPUs (AMD EPYC), summing to 26 s.", "r²SCAN relaxation (4 atoms, 605 k-points, 5 steps): 10 s on 4 vCPUs (AMD EPYC).", "r²SCAN relaxation (4 atoms, 3,249 k-points, 5 steps): 10 s on 16 vCPUs (AMD EPYC).", "r²SCAN single point with band energies (4 atoms, 726 k-points, bands at 224 k-points): 10 s on 4 vCPUs (AMD EPYC).", "Together these used 6.4 vCPU-minutes."]}}